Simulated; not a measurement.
{"formula": "TlCuPdCl5", "space_group": "C2/c", "property": "Bader charges", "method": {"name": "r²SCAN+U+rVV10 (U = 3 eV on Cu), with Bader's analysis of the density", "program": "our DFT code", "known_error": "In our tests on over 100 crystals, our DFT code's and VASP's mean charges of an element differed by 0.01 e in the median, and by about 0.3 e at most, in perchlorates, where our DFT code's match a calculation with all the electrons."}, "notes": ["A Bader charge is not an oxidation state: in a salt it's usually smaller, and in an alloy it also counts how the atoms share the space.", "Our own script averages the atoms' charges, and gives any maximum of the density on a bond between two like atoms of a non-metal or metalloid to those atoms.", "Electrons between the atoms, as in an electride, count as an atom's unless the density has a maximum there.", "The values leave out spin–orbit coupling."], "caution": "The crystal's structure or ground state is in some doubt; see the notes after the results.", "values": {"mean_charges_e": {"Tl": 0.77, "Cu": 0.74, "Pd": 0.89, "Cl": -0.48}, "mean_basin_volumes_Å3": {"Tl": 30.7, "Cu": 14.5, "Pd": 14.0, "Cl": 27.0}}, "structure": {"cell": {"a": 8.232, "b": 10.664, "c": 9.545, "beta": 111.82}, "sites": [["Tl", "4e", 0, 0.3423, 0.25], ["Cu", "4e", 0, 0.7027, 0.25], ["Pd", "4a", 0, 0, 0], ["Cl", "4e", 0, 0.0499, 0.25], ["Cl", "8f", 0.099, 0.206, 0.583], ["Cl", "8f", 0.206, 0.4221, 0.9326]], "relaxed_in": "r²SCAN+U+rVV10 (U = 3 eV on Cu)", "starting_structure": "a calculated one from the Alexandria database"}, "ground_state": {"method": "r²SCAN+U+rVV10", "program": "our DFT code", "energy_above_hull_meV_per_atom": 61, "magnetic_order": "none"}, "notes_on_the_results": {"notes": ["The remaining notes are on the crystal's structure and ground state.", "The crystal comes out as a metal with its U, which suits insulators: a U favours moments, and an order of charges or orbitals that would open a gap can be missed."]}, "run_times": {"this_property": ["Our DFT code, r²SCAN+U+rVV10 single point with Bader charges (16 atoms, 240 k-points): 35 s on 16 vCPUs (Intel Xeon)."]}}